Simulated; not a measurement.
{"material": "amorphous SiO₂/largely crystalline HfO₂ with an oxide layer of 75% Ti and 25% Be", "family": "dipole layers between amorphous silica and largely crystalline hafnia", "design": {"dopant": "Ti", "codopant": "Be", "share": 25}, "added_cations_1e14_per_cm2": {"Be": 1.81, "Ti": 5.44}, "method": "Learned potentials made this structure. NEP89 quenched the two films, and PET-MAD relaxed them, and then, with every mass set to 25 u, melted the middle of the stack at 5000 K, held it at 3200 K for 4.5 ps, cooled it to 1400 K in 9 ps and then to 100 K, and relaxed it. r²SCAN at 500 eV (PAW, Γ point, dipole correction) then relaxed it for up to 12 steps, towards 0.12 eV/Å. Atoms tagged 0 stayed where the potentials put them, and those tagged 2 moved as one body. The undoped stacks' and crystalline oxides' values were calculated beforehand in the DFT code, with the same PAW files. A threshold shift is the vacuum step of a blank, which is the same stack with a layer of HfO₂, less this stack's.", "check_against_measurements": "This method missed its check: for six elements, differences between mean shifts were 0.32 V off, where 0.25 was allowed and predicting no change gives 0.44. That supports a large change's direction, and not its size. The other quantities are unchecked. No measured shift was compared for Be. Measured with Ti alone, in other stacks: about +0.25 V for 1 nm of its oxide (Maeng et al., Applied Physics Letters 96, 082905, 2010).", "limits": "There is no silicon channel, gate metal or fixed charge, and the layer was put at the interface by hand. The potentials have no explicit long-range electrostatics. PET-MAD's energies favour large dipoles more than r²SCAN's do, so it probably exaggerates differences between layers. The slab's free faces can set its gap. The melt's height is fixed by an assumed volume for each oxide, which the added thickness mostly repeats.", "note": "This is one small glass. Its step scatters from glass to glass by 0.6 to 1.2 V, depending on the layer, so only the mean of many is a prediction. A state's shares are as the DFT code divides it among the atoms, and another division would give other shares.", "zero_of_the_shifts": "The blank only adds HfO₂ to HfO₂, which should shift nothing, yet its vacuum step lies 0.26 ± 0.05 V from that of the stack with no layer, for an unknown cause. So the zero of these shifts is unsure by about that much, and those from the blank were mostly more negative than the measured ones. This layer's mean shift is negative from the blank and positive from the stack with no layer, so the calculation doesn't show which way it moves a threshold.", "threshold_shift_of_all_cells_V": {"mean": -0.066, "standard_error": 0.066, "cells": 126, "mean_from_the_stack_with_no_layer": 0.199}, "r2SCAN": {"vacuum_step_hafnia_less_silica_eV": -1.424, "slab_gap_eV": 2.95, "highest_filled_state_shares": {"O": 0.93, "Si": 0.02, "Hf": 0.01, "Ti": 0.02, "Be": 0.03}, "lowest_empty_state_shares": {"O": 0.17, "Si": 0.0, "Hf": 0.02, "Ti": 0.81, "Be": 0.0}, "threshold_shift_V": -0.401, "largest_force_left_eV_per_angstrom": 0.061, "dopants": {"Be": {"effective_coordination_number": 2.72, "oxygen_bond_angstrom": 1.544, "share_of_its_oxygens_on_Si": 0.4, "share_of_its_oxygens_on_Hf": 0.2}, "Ti": {"effective_coordination_number": 4.36, "oxygen_bond_angstrom": 1.885, "share_of_its_oxygens_on_Si": 0.14, "share_of_its_oxygens_on_Hf": 0.59}}, "Si_O_Si_bridges": 46, "oxygens_on_one_Si": 4, "O_O_bonds": 0}, "structure_from_the_learned_potentials": {"cell_angstrom": [10.5, 10.5, 29.0], "elements": "O Si O O O O O O Si Si O O O Si O O O Si O O Si O O O Si Si O Si Si Si Si O O O O O O Si Si O Si O Si O O O O O Si Si O O O Si O O O Si O O Si O Si O O Si Si O O O O O Hf O O O Hf O O O O O O O O O Hf O Hf O O O O O O O Hf O O O O O Hf O Hf O O O Hf O Hf Hf Hf O O O Hf O Hf Hf O O O Hf Hf O Hf O Hf O O Hf O O O Hf O Hf Hf Hf O Hf O O O Ti Ti O O Ti Be O O O Be Ti O O Ti Ti O O O O O O", "tags": "1100001100011111010100011011000110001000100101011100010010010101011010002121112222112222121221221112211112122222121211112112212221221111121221111111111111111111111111", "positions_angstrom": [[8.261, 4.485, 13.745], [0.724, 1.19, 9.465], [7.84, 9.416, 5.89], [8.157, 5.403, 7.68], [1.144, 0.239, 6.137], [3.814, 4.537, 5.878], [6.186, 8.789, 10.561], [6.418, 0.989, 10.052], [5.002, 1.686, 6.413], [2.759, 5.348, 6.84], [5.724, 2.92, 5.667], [10.194, 4.201, 12.169], [4.132, 10.284, 10.273], [2.982, 0.374, 11.323], [7.406, 5.044, 11.534], [5.797, 6.86, 12.574], [7.448, 3.324, 9.188], [8.856, 5.137, 12.385], [1.737, 1.59, 8.259], [2.539, 10.128, 12.726], [8.158, 5.497, 6.052], [0.932, 2.723, 5.939], [3.029, 6.828, 6.259], [9.754, 4.857, 9.877], [9.43, 8.247, 11.964], [9.995, 9.21, 8.943], [9.725, 8.519, 10.381], [0.429, 3.965, 10.751], [6.322, 9.556, 6.456], [4.019, 7.942, 6.875], [8.679, 4.283, 8.73], [5.396, 5.89, 10.166], [9.458, 6.646, 12.306], [1.177, 5.092, 6.739], [6.14, 9.698, 8.074], [0.122, 8.522, 5.894], [4.614, 2.998, 16.774], [4.744, 5.787, 8.737], [5.435, 4.437, 6.121], [9.903, 0.354, 8.992], [5.83, 5.45, 11.647], [5.652, 0.36, 5.796], [0.051, 3.935, 6.517], [4.583, 4.464, 12.122], [9.838, 3.474, 7.912], [4.802, 3.221, 9.994], [8.956, 8.503, 7.93], [1.598, 0.307, 10.485], [1.25, 9.575, 13.671], [6.071, 2.414, 9.328], [4.578, 7.365, 8.311], [5.369, 8.294, 6.043], [9.338, 4.465, 5.563], [6.343, 8.495, 12.156], [8.583, 6.984, 5.652], [2.973, 9.179, 6.784], [0.188, 2.458, 10.278], [1.333, 9.26, 6.741], [5.412, 1.902, 7.958], [2.124, 4.104, 10.862], [9.041, 8.372, 6.308], [3.361, 1.934, 11.711], [1.845, 1.586, 6.64], [7.118, 7.804, 17.934], [5.596, 4.886, 7.684], [3.654, 3.437, 11.173], [5.681, 10.055, 9.67], [3.397, 1.702, 6.23], [10.449, 9.22, 12.746], [3.217, 5.222, 8.423], [0.969, 8.95, 8.298], [6.674, 5.241, 5.423], [6.571, 7.82, 23.151], [4.598, 1.053, 14.851], [0.027, 6.082, 23.524], [1.614, 6.139, 19.731], [8.227, 9.478, 18.278], [9.477, 2.552, 19.719], [2.469, 9.578, 23.572], [5.274, 9.569, 23.521], [2.788, 4.323, 21.748], [0.068, 4.334, 21.561], [2.432, 5.98, 16.207], [6.742, 2.469, 19.676], [2.47, 6.072, 23.565], [8.044, 0.824, 21.76], [6.57, 0.821, 23.148], [7.716, 9.574, 23.577], [0.608, 4.395, 19.511], [0.074, 0.825, 21.564], [7.821, 5.482, 16.222], [0.02, 2.585, 23.515], [2.794, 0.823, 21.756], [9.585, 7.883, 17.964], [5.324, 7.815, 21.562], [8.046, 7.828, 21.767], [3.053, 9.495, 18.082], [5.059, 5.235, 17.758], [4.303, 7.697, 14.687], [5.317, 4.32, 21.555], [2.464, 2.577, 23.566], [5.515, 9.457, 13.088], [5.632, 0.787, 19.492], [9.429, 9.612, 19.916], [3.032, 2.413, 18.004], [0.076, 7.839, 21.572], [2.306, 4.342, 18.155], [8.04, 4.329, 21.754], [3.908, 6.072, 22.038], [7.711, 2.574, 23.566], [9.158, 6.078, 22.051], [1.32, 4.326, 23.144], [3.134, 6.256, 18.196], [5.323, 0.816, 21.56], [1.515, 9.622, 19.653], [5.273, 6.065, 23.516], [5.694, 7.785, 19.485], [1.75, 0.735, 17.66], [0.449, 7.833, 19.454], [8.328, 6.163, 18.204], [5.269, 2.573, 23.513], [0.768, 0.293, 14.756], [4.378, 7.891, 18.005], [1.326, 7.828, 23.154], [1.32, 0.827, 23.149], [4.285, 6.058, 19.959], [3.909, 9.573, 22.043], [7.716, 6.071, 23.575], [9.154, 2.578, 22.041], [7.482, 4.239, 18.245], [0.026, 9.586, 23.535], [3.904, 2.574, 22.036], [4.211, 2.635, 19.742], [3.265, 9.379, 16.056], [1.851, 7.857, 17.951], [8.257, 2.39, 18.091], [9.711, 0.566, 17.75], [6.566, 4.322, 23.143], [0.4, 0.772, 19.457], [9.162, 9.578, 22.055], [2.794, 7.826, 21.759], [5.808, 4.365, 19.516], [1.501, 2.477, 19.535], [9.551, 6.037, 19.902], [7.922, 8.626, 12.424], [4.79, 9.627, 14.841], [5.9, 4.438, 16.288], [4.208, 9.63, 19.896], [6.986, 2.82, 16.003], [5.634, 1.384, 16.211], [5.079, 6.561, 14.154], [9.521, 2.555, 16.265], [1.65, 8.237, 14.404], [10.495, 4.881, 15.066], [2.864, 7.979, 15.271], [0.502, 1.324, 16.217], [5.376, 5.227, 14.832], [10.268, 4.842, 17.704], [8.848, 4.213, 15.4], [1.222, 4.678, 16.364], [6.127, 9.972, 15.933], [6.775, 9.565, 19.718], [1.684, 2.788, 16.218], [7.098, 0.76, 17.867], [4.414, 0.737, 17.824], [6.878, 6.106, 19.769]]}, "structure_after_r2SCAN": {"cell_angstrom": [10.5, 10.5, 29.0], "elements": "O Si O O O O O O Si Si O O O Si O O O Si O O Si O O O Si Si O Si Si Si Si O O O O O O Si Si O Si O Si O O O O O Si Si O O O Si O O O Si O O Si O Si O O Si Si O O O O O Hf O O O Hf O O O O O O O O O Hf O Hf O O O O O O O Hf O O O O O Hf O Hf O O O Hf O Hf Hf Hf O O O Hf O Hf Hf O O O Hf Hf O Hf O Hf O O Hf O O O Hf O Hf Hf Hf O Hf O O O Ti Ti O O Ti Be O O O Be Ti O O Ti Ti O O O O O O", "tags": "1100001100011111010100011011000110001000100101011100010010010101011010002121112222112222121221221112211112122222121211112112212221221111121221111111111111111111111111", "positions_angstrom": [[8.494, 4.574, 13.796], [0.734, 1.183, 9.467], [7.84, 9.416, 5.89], [8.157, 5.403, 7.68], [1.144, 0.239, 6.137], [3.814, 4.537, 5.878], [6.305, 8.818, 10.509], [6.458, 1.006, 10.041], [5.002, 1.686, 6.413], [2.759, 5.348, 6.84], [5.724, 2.92, 5.667], [10.278, 4.215, 12.146], [4.185, 10.294, 10.234], [3.045, 0.403, 11.272], [7.47, 5.043, 11.59], [5.912, 6.938, 12.502], [7.448, 3.324, 9.188], [8.956, 5.168, 12.372], [1.737, 1.59, 8.259], [2.676, 10.136, 12.662], [8.158, 5.497, 6.052], [0.932, 2.723, 5.939], [3.029, 6.828, 6.259], [9.771, 4.852, 9.868], [9.565, 8.273, 11.989], [9.995, 9.21, 8.943], [9.812, 8.555, 10.404], [0.474, 3.966, 10.72], [6.322, 9.556, 6.456], [4.019, 7.942, 6.875], [8.679, 4.283, 8.73], [5.473, 5.885, 10.136], [9.566, 6.668, 12.273], [1.177, 5.092, 6.739], [6.14, 9.698, 8.074], [0.122, 8.522, 5.894], [5.203, 3.152, 16.686], [4.744, 5.787, 8.737], [5.435, 4.437, 6.121], [9.903, 0.354, 8.992], [5.898, 5.483, 11.632], [5.652, 0.36, 5.796], [0.051, 3.935, 6.517], [4.631, 4.509, 12.096], [9.838, 3.474, 7.912], [4.823, 3.245, 9.973], [8.956, 8.503, 7.93], [1.642, 0.315, 10.467], [1.465, 9.603, 13.675], [6.079, 2.419, 9.32], [4.578, 7.365, 8.311], [5.369, 8.294, 6.043], [9.338, 4.465, 5.563], [6.484, 8.551, 12.094], [8.583, 6.984, 5.652], [2.973, 9.179, 6.784], [0.212, 2.456, 10.276], [1.333, 9.26, 6.741], [5.412, 1.902, 7.958], [2.164, 4.118, 10.823], [9.041, 8.372, 6.308], [3.406, 1.961, 11.681], [1.845, 1.586, 6.64], [7.739, 7.997, 17.836], [5.596, 4.886, 7.684], [3.69, 3.47, 11.156], [5.73, 10.076, 9.654], [3.397, 1.702, 6.23], [10.624, 9.16, 12.824], [3.217, 5.222, 8.423], [0.969, 8.95, 8.298], [6.674, 5.241, 5.423], [7.272, 8.0, 23.065], [5.108, 1.238, 14.786], [0.728, 6.262, 23.438], [2.271, 6.304, 19.639], [8.861, 9.645, 18.216], [10.136, 2.713, 19.643], [3.17, 9.758, 23.485], [5.975, 9.749, 23.434], [3.488, 4.503, 21.661], [0.769, 4.514, 21.475], [2.958, 6.104, 16.127], [7.387, 2.611, 19.597], [3.17, 6.252, 23.479], [8.744, 1.004, 21.674], [7.27, 1.001, 23.061], [8.416, 9.754, 23.491], [1.256, 4.566, 19.419], [0.775, 1.005, 21.478], [8.366, 5.66, 16.175], [0.72, 2.765, 23.429], [3.494, 1.003, 21.67], [10.212, 8.055, 17.893], [6.025, 7.995, 21.476], [8.747, 8.008, 21.68], [3.658, 9.662, 18.028], [5.686, 5.391, 17.659], [4.693, 7.85, 14.696], [6.018, 4.5, 21.468], [3.164, 2.757, 23.48], [5.688, 9.586, 12.977], [6.258, 0.945, 19.392], [10.1, 9.788, 19.835], [3.628, 2.58, 17.914], [0.777, 8.019, 21.485], [2.919, 4.493, 18.054], [8.741, 4.509, 21.668], [4.608, 6.252, 21.952], [8.411, 2.754, 23.48], [9.859, 6.258, 21.964], [2.021, 4.506, 23.058], [3.743, 6.408, 18.09], [6.024, 0.996, 21.473], [2.177, 9.79, 19.574], [5.973, 6.245, 23.43], [6.324, 7.959, 19.38], [2.334, 0.91, 17.588], [1.09, 7.993, 19.366], [8.95, 6.34, 18.117], [5.969, 2.753, 23.427], [1.064, 0.383, 14.718], [4.984, 8.067, 17.907], [2.026, 8.008, 23.068], [2.021, 1.007, 23.063], [4.945, 6.229, 19.854], [4.61, 9.753, 21.957], [8.416, 6.251, 23.489], [9.854, 2.758, 21.955], [8.159, 4.399, 18.215], [0.726, 9.766, 23.449], [4.605, 2.754, 21.95], [4.868, 2.812, 19.636], [3.711, 9.608, 15.976], [2.468, 8.019, 17.854], [8.859, 2.538, 18.054], [10.317, 0.745, 17.686], [7.266, 4.502, 23.056], [1.048, 0.944, 19.38], [9.863, 9.758, 21.969], [3.495, 8.006, 21.673], [6.458, 4.533, 19.427], [2.157, 2.643, 19.476], [10.214, 6.213, 19.814], [8.054, 8.669, 12.42], [5.215, 9.805, 14.794], [6.434, 4.596, 16.16], [4.873, 9.801, 19.808], [7.559, 2.989, 15.944], [6.21, 1.526, 16.116], [5.385, 6.688, 14.118], [10.092, 2.729, 16.231], [1.971, 8.34, 14.471], [10.986, 4.992, 14.954], [3.266, 8.202, 15.238], [1.03, 1.48, 16.169], [5.81, 5.359, 14.721], [10.881, 5.026, 17.623], [9.341, 4.355, 15.348], [1.751, 4.809, 16.248], [6.622, 10.118, 15.813], [7.433, 9.738, 19.652], [2.248, 2.924, 16.122], [7.692, 0.902, 17.753], [5.009, 0.892, 17.73], [7.521, 6.292, 19.665]]}, "run_times": ["melt and quench of 2 cells with the learned potential PET-MAD, 64 runs (166 atoms): 2,324 to 5,666 s each on 4 vCPUs (AMD EPYC, Intel Xeon).", "r²SCAN relaxation, 128 runs (166 atoms): 115 to 806 s each on 16 vCPUs (AMD EPYC, Intel Xeon).", "HSE06 single point, 4 runs (166 atoms): 637 to 804 s each on 16 vCPUs (AMD EPYC, Intel Xeon)."]}